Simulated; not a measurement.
{"formula": "Mo4Co2C", "space_group": "Fd-3m", "property": "surface energy and work function", "of": {"face": "(1 1 0)", "terminations": ["2 Mo, with MoC at 0.48 Å beneath it as cut", "Co, with Mo3Co2C at 1.29 Å beneath it as cut"]}, "method": {"name": "r²SCAN on a slab", "program": "dft", "known_error": "In our r²SCAN tests on four faces of Fe and Ni, work functions were 0.25 to 1.0 eV too low, and Fe's mean surface energy matched measurement; other magnets' are untested."}, "notes": ["The slab was started in the crystal's magnetic order, and no other was tried at the face.", "The surface stress is rough: in our test on one face of a metal, it went from 0.8 to 1.9 N/m with the mesh and the thickness.", "The moments are sizes, for each element's outermost atoms, however deep those lie. Each is within a sphere whose radius is about 0.4 of its atom's shortest bond, so a change in that bond at the face changes the value by that alone.", "The cut breaks 29.1 Mo–Co (2.42 to 2.88 Å), 29.1 Mo–Mo (2.88 to 3.02 Å) and 6.7 Mo–C (2.12 Å) bonds per nm², for the two new faces together.", "The slab's two sides differ, so its energy and stress are their means, and any pair of numbers is in the order of the terminations.", "The slab is bare and stoichiometric. A learned potential (PET-OMat) chose its cut and starting positions, from which r²SCAN relaxed it, with its middle held. A reconstruction may have been missed, and no other thickness was tried.", "The remaining notes are on the crystal's structure and ground state.", "r²SCAN puts the magnetic metals Cr, Fe and Co too low in energy beside many of their compounds, so one that has been made can seem unstable, most of all where that element is among its competing phases.", "r²SCAN can give a metal moments that are too large, or that the real one lacks, and can choose the wrong order."], "values": {"mean_surface_energy_J_per_m2": 3.0, "work_function_eV": [4.18, 4.44], "mean_tensile_surface_stress_averaged_over_directions_N_per_m": 3.1, "outer_atoms_move_out_from_slab_middle_A": [{"Mo": -0.26}, {"Co": -0.05}], "moment_within_spheres_of_topmost_atoms_μB": [{"Co": 1.57}, {"Co": 1.95}], "their_moment_within_spheres_in_the_crystal_μB": [{"Co": 1.04}, {"Co": 1.04}]}, "structure": {"origin_choice": 2, "cell": {"a": 11.242}, "sites": [["Mo", "16c", 0, 0, 0], ["Mo", "48f", 0.4353, 0.125, 0.125], ["Co", "32e", 0.2059, 0.2059, 0.2059], ["C", "16d", 0.5, 0.5, 0.5]], "relaxed_in": "r²SCAN", "starting_structure": "a calculated one from the Materials Project", "slab": {"atoms": 84, "thickness_A": 11.9, "surface_cell": {"a": 7.95, "b": 11.24, "gamma": 90.0}}}, "ground_state": {"method": "r²SCAN", "program": "dft", "energy_above_hull_meV_per_atom": 47, "magnetic_order": "ferromagnetic"}, "notes_on_the_results": {"notes": ["Another cut of this face gives 2.99 J/m², as the mean of its two sides."]}, "run_times": {"this_property": ["The learned potential PET-OMat, first guess at the structure, which DFT may not use (28 atoms): 8 s on 4 vCPUs (AMD EPYC).", "The learned potential PET-OMat, screening and relaxations of candidate slabs, 3 runs (at most 96 atoms): from 46 s to 97 s (both of those: 1 face) on 16 vCPUs, summing to 3.8 min.", "r²SCAN relaxation in a fixed cell, 5 runs (spin-polarised, cell with vacuum): from 3.7 min (56 atoms, 25 k-points, 9 steps) to 14 min (84 atoms, 20 k-points, 6 steps) on 16 vCPUs, summing to 35 min.", "r²SCAN single point, 8 runs (spin-polarised): from 2.6 min (56 atoms, 49 k-points, cell with vacuum) to 7.4 min (84 atoms, 35 k-points, cell with vacuum) on 16 vCPUs, summing to 35 min.", "Together these used 20 vCPU-hours.", "These runs were for 5 cuts of its faces together."]}}